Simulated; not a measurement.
{"formula": "In3AlAs4", "space_group": "P-43m", "property": "a dopant's or impurity's charge states, levels and formation energy", "of": {"defect": "Pt on In's site"}, "series": ["Guests on In's site in In3AlAs4 (P-43m)", "Pt on In's site in different crystals"], "results": {"r²SCAN+rVV10": {"method": {"name": "r²SCAN+rVV10 supercell at one k-point, searched from several starting structures in PBEsol, corrected for its size, and set against HSE06's band edges, with the energies of the states that are stable or nearly so from a larger supercell of 96 atoms at four k-points", "program": "VASP 6.6.1 for the supercells and the alignment of the band edges, and our DFT code for the host's permittivities, gap in HSE06 and competing phases, with our own scripts for the search, the relaxations and the size correction", "known_error": "As it's run here, against 33 measured levels of 4d and 5d metals on a site (21 in Si or Ge), this method was 0.18 eV off on average, or 14% of the gap (35% at worst), and mostly too high, where guessing mid-gap is 26% off. Any that it didn't find in the gap (5) count as at its edge. That passed our mark. The tests of the method as it's run here weren't blind: the calculation, and our rules for which values count, were refined after results on those cases had been seen, though nothing was fitted to them. Formation energies were checked only for 8 interstitial 3d metals in Si, and were 0.43 eV (16%) from measured ones on average, and mostly too low.", "formation_energies": "They are VASP's, all raised by 0.06 eV, which is our DFT code's difference from it on single points at a charge of 0, each with its own elements. That is because VASP's PAW files here are lighter."}, "values": {"host_band_gap_in_HSE06_eV": 1.04, "stable_charges": [2, 1, 0, -1], "transition_levels": [{"charges": "+2/+1", "above_valence_band_eV": 0.01, "below_conduction_band_eV": 1.02}, {"charges": "+1/0", "above_valence_band_eV": 0.28, "below_conduction_band_eV": 0.75}, {"charges": "0/-1", "above_valence_band_eV": 0.7, "below_conduction_band_eV": 0.34}], "formation_energy_with_fermi_level_at_valence_band_top_eV": {"+2": 2.37, "+1": 2.39, "0": 2.67, "-1": 3.37, "-2": 4.71}, "formation_energy_with_fermi_level_in_mid_gap_eV": 2.67, "growth_for_these_energies": {"favours_the_defect": "most", "chemical_potentials_from_elements_at_0_K_eV": {"Pt": -1.24, "In": -0.45}, "in_equilibrium_with": ["the phases into which the crystal would decompose, in its place", "solid InAs from the Materials Project", "solid PtAs₂ from the Materials Project", "solid AlAs from the Materials Project", "solid PtAl from the Materials Project"]}, "unpaired_electrons": {"+2": 1, "+1": null, "0": 1, "-1": null}, "capture_of_a_carrier": {"check_of_the_relaxation_energy": {"method": "r²SCAN+rVV10 in VASP, on its own structures, corrected for each cell's size", "in_the_first_supercell_at_one_k_point_eV": 0.19, "in_96_atoms_with_four_k_points_eV": 0.13, "note": "If the defect's level is nearly degenerate, those four can hide a real Jahn–Teller distortion, and that cell's value may itself be too low."}, "doubt": "In r²SCAN+rVV10 a larger supercell with four k-points makes the relaxation energy 32% lower. If the defect's level is nearly degenerate, those four can hide a real Jahn–Teller distortion, and that cell's value may itself be too low. Neither cell's value is known to be right. This capture's own is the first cell's, so it and the distance, Huang–Rhys factor, barrier and emission that go with it can't be trusted. The zero-phonon line doesn't depend on it.", "charge_before": -1, "captures": "hole", "zero_phonon_line_eV": 0.7, "relaxation_energy_eV": 0.19, "mean_phonon_energy_meV": 18, "huang_rhys_factor": null, "classical_barrier_to_nonradiative_capture_eV": null, "emission_peak_if_radiative_eV": null, "emission_width_at_300_K_eV": null}}, "bader_charges": {"method": "Bader's partition of r²SCAN+rVV10's density in our DFT code, on VASP's structures and spins, in units of e. They are usually much smaller than formal charges.", "by_the_cell's_charge": {"+2": {"guest": -0.3, "atom_that_it_replaces": 0.84, "nearest_neighbours": [{"element": "As", "count": 4, "mean_charge": -0.68, "in_the_perfect_crystal": -1.15}]}, "+1": {"guest": -0.32, "atom_that_it_replaces": 0.84, "nearest_neighbours": [{"element": "As", "count": 4, "mean_charge": -0.75, "in_the_perfect_crystal": -1.15}]}, "0": {"guest": -0.31, "atom_that_it_replaces": 0.84, "nearest_neighbours": [{"element": "As", "count": 4, "mean_charge": -0.83, "in_the_perfect_crystal": -1.15}]}, "−1": {"guest": -0.38, "atom_that_it_replaces": 0.84, "nearest_neighbours": [{"element": "As", "count": 4, "mean_charge": -0.89, "in_the_perfect_crystal": -1.15}]}}}, "second_code": {"method": "Our DFT code repeated the stable states in r²SCAN+rVV10 as single points on VASP's structures and spins, with its own PAW files and its own energies of the elements. It then searched each for a lower electronic state, with the spin free and the atoms held. The structures, the band edges, any change in a larger supercell and any hydrogen-like estimate are taken from the first calculation, so those aren't checked.", "levels_above_valence_band": {"(+2/+1)": {"VASP_eV": 0.01, "dft_eV": 0.02, "difference_as_percent_of_the_gap": 0.3}, "(+1/0)": {"VASP_eV": 0.28, "dft_eV": 0.29, "difference_as_percent_of_the_gap": 0.4}, "(0/−1)": {"VASP_eV": 0.7, "dft_eV": 0.7, "difference_as_percent_of_the_gap": 0.0}}, "formation_energy_from_the_elements_in_mid_gap": {"VASP_eV": 1.81, "dft_eV": 1.87, "difference_as_percent": 3.3}, "search_by_charge": {"+2": "It found no state more than 0.05 eV lower.", "+1": "It found no state more than 0.05 eV lower.", "0": "It found no state more than 0.05 eV lower.", "−1": "It found no state more than 0.05 eV lower."}}, "g0w0": {"method": "Our DFT code ran G₀W₀ from r²SCAN, without spin–orbit coupling, on the host's own cell, with a k-mesh of 3×3×3, and on the defect's closed shells, with the supercell's 48 sites and one k-point. A closed shell's quasiparticle gives the level with the atoms held, and our own code corrects that for the cell's size, taking its charge as a point. VASP's energy of the relaxation that follows is added where an electron leaves, and subtracted where one arrives. A level that takes several electrons at once is the mean of its steps. These levels weren't converged in the cell's size or checked against measurements, and a d or f level can depend strongly on the functional from which G₀W₀ starts.", "host's_gap_eV": 1.07, "levels": {"(+2/+1)": {"r²SCAN+rVV10's_level_as_percent_of_HSE06's_gap": 1, "G₀W₀'s_level_above_its_valence_band_eV": 0.04, "as_percent_of_its_gap": 4, "steps": [{"from_charge": 1, "to_charge": 2, "G₀W₀'s_level_with_the_atoms_held_eV": -0.23, "r²SCAN+rVV10's_relaxation_energy_eV": 0.11, "change_in_a_larger_supercell_eV": 0.16}]}, "(+1/0)": {"r²SCAN+rVV10's_level_as_percent_of_HSE06's_gap": 27, "G₀W₀'s_level_above_its_valence_band_eV": 0.31, "as_percent_of_its_gap": 29, "steps": [{"from_charge": 1, "to_charge": 0, "G₀W₀'s_level_with_the_atoms_held_eV": 0.46, "r²SCAN+rVV10's_relaxation_energy_eV": 0.21, "change_in_a_larger_supercell_eV": 0.07}]}, "(0/−1)": {"r²SCAN+rVV10's_level_as_percent_of_HSE06's_gap": 67, "doubt": "Our DFT code warned of this quasiparticle, or it mixes several of r²SCAN's orbitals.", "G₀W₀'s_level_above_its_valence_band_eV": 0.72, "as_percent_of_its_gap": 68, "steps": [{"from_charge": -1, "to_charge": 0, "G₀W₀'s_level_with_the_atoms_held_eV": 0.53, "r²SCAN+rVV10's_relaxation_energy_eV": 0.19, "change_in_a_larger_supercell_eV": 0.01}]}}}}, "HSE06": {"method": {"name": "HSE06 supercell at one k-point, with the atoms relaxed from where r²SCAN+rVV10 left them after a search in PBEsol, and corrected for its size, with r²SCAN+rVV10's changes of energy in a larger supercell of 96 atoms at four k-points", "program": "Our DFT code, after the semilocal runs in VASP 6.6.1, with our own scripts for the search, the relaxations and the size correction", "known_error": "As it's run here, against 33 measured levels of 4d and 5d metals on a site (21 in Si or Ge), this method was 0.12 eV off on average, or 10% of the gap (32% at worst), and mostly too high, where guessing mid-gap is 26% off. Any that it didn't find in the gap (6) count as at its edge. That passed our mark. The tests of the method as it's run here weren't blind: the calculation, and our rules for which values count, were refined after results on those cases had been seen, though nothing was fitted to them."}, "values": {"host_band_gap_eV": 1.04, "stable_charges": [1, 0, -1], "transition_levels": [{"charges": "+1/0", "above_valence_band_eV": 0.22, "below_conduction_band_eV": 0.82}, {"charges": "0/-1", "above_valence_band_eV": 0.63, "below_conduction_band_eV": 0.4}], "capture_of_a_carrier": {"check_of_the_relaxation_energy": {"method": "r²SCAN+rVV10 in VASP, on its own structures, corrected for each cell's size", "in_the_first_supercell_at_one_k_point_eV": 0.19, "in_96_atoms_with_four_k_points_eV": 0.13, "note": "If the defect's level is nearly degenerate, those four can hide a real Jahn–Teller distortion, and that cell's value may itself be too low."}, "doubt": "In r²SCAN+rVV10 a larger supercell with four k-points makes the relaxation energy 32% lower. If the defect's level is nearly degenerate, those four can hide a real Jahn–Teller distortion, and that cell's value may itself be too low. Neither cell's value is known to be right. This capture's own is the first cell's, so it and the distance, Huang–Rhys factor, barrier and emission that go with it can't be trusted. The zero-phonon line doesn't depend on it.", "charge_before": -1, "captures": "hole", "zero_phonon_line_eV": 0.63, "relaxation_energy_eV": 0.21, "mean_phonon_energy_meV": 19, "huang_rhys_factor": null, "classical_barrier_to_nonradiative_capture_eV": null, "emission_peak_if_radiative_eV": null, "emission_width_at_300_K_eV": null}}}, "DD-RSH-CAM": {"method": {"name": "DD-RSH-CAM supercell at one k-point, with the atoms relaxed from where r²SCAN+rVV10 left them after a search in PBEsol, and corrected for its size, with r²SCAN+rVV10's changes of energy in a larger supercell of 96 atoms at four k-points", "program": "Our DFT code, after the semilocal runs in VASP 6.6.1, with our own scripts for the search, the relaxations and the size correction", "known_error": "As it's run here, against 31 measured levels of 4d and 5d metals on a site (21 in Si or Ge), this method was 0.17 eV off on average, or 13% of the gap (32% at worst), and mostly too high, where guessing mid-gap is 25% off. Any that it didn't find in the gap (6) count as at its edge. That passed our mark. It gave no value for 2 more. The tests of the method as it's run here weren't blind: the calculation, and our rules for which values count, were refined after results on those cases had been seen, though nothing was fitted to them."}, "values": {"host_band_gap_eV": 1.15, "stable_charges": [1, 0, -1], "transition_levels": [{"charges": "+1/0", "above_valence_band_eV": 0.24, "below_conduction_band_eV": 0.92}, {"charges": "0/-1", "above_valence_band_eV": 0.65, "below_conduction_band_eV": 0.5}], "capture_of_a_carrier": {"check_of_the_relaxation_energy": {"method": "r²SCAN+rVV10 in VASP, on its own structures, corrected for each cell's size", "in_the_first_supercell_at_one_k_point_eV": 0.19, "in_96_atoms_with_four_k_points_eV": 0.13, "note": "If the defect's level is nearly degenerate, those four can hide a real Jahn–Teller distortion, and that cell's value may itself be too low."}, "doubt": "In r²SCAN+rVV10 a larger supercell with four k-points makes the relaxation energy 32% lower. If the defect's level is nearly degenerate, those four can hide a real Jahn–Teller distortion, and that cell's value may itself be too low. Neither cell's value is known to be right. This capture's own is the first cell's, so it and the distance, Huang–Rhys factor, barrier and emission that go with it can't be trusted. The zero-phonon line doesn't depend on it.", "charge_before": -1, "captures": "hole", "zero_phonon_line_eV": 0.65, "relaxation_energy_eV": 0.23, "mean_phonon_energy_meV": 19, "huang_rhys_factor": null, "classical_barrier_to_nonradiative_capture_eV": null, "emission_peak_if_radiative_eV": null, "emission_width_at_300_K_eV": null}}}}, "agreement": "The functionals r²SCAN+rVV10, HSE06 and DD-RSH-CAM agree that this defect can turn positive (a donor level) or negative (an acceptor level), but not on its charges: in r²SCAN+rVV10 it is stable at a charge of +2, +1, 0 and −1; in HSE06 and DD-RSH-CAM at +1, 0 and −1. A level counts here however deep it is, and needn't dope the crystal. Of the levels that can be compared, (0/−1) differs most: r²SCAN+rVV10, HSE06 and DD-RSH-CAM put it 67%, 61% and 57% of the way up their gaps, and differ by 10% of the gap. These results aren't independent: the hybrids start from r²SCAN+rVV10's structures and spins, or from each other's, and try no other charge, and r²SCAN+rVV10 takes HSE06's band edges.", "formation_energy_from_the_elements_in_mid_gap": {"about": "The guest comes from its element at 0 K, and any atom that it replaces returns to its own, so no compound limits their chemical potentials. The Fermi level is in the middle of HSE06's gap, and each method has its own lowest charge there. The elements have r²SCAN's structures and magnetic orders in each method, but for weak moments and moves worth under 0.05 eV, and any change that r²SCAN found in a larger supercell is added in each. Unless it's noted otherwise, the r²SCAN and rev-vdW-DF2 values are VASP's, shifted by our DFT code's difference from it on single points in r²SCAN. The HSE06 value comes from the same code and supercells as its levels, with no dispersion forces. The rev-vdW-DF2 value comes from single points in VASP on r²SCAN's structures and spins, at each charge within 0.5 eV of the lowest in r²SCAN. HSE06's and rev-vdW-DF2's formation energies haven't been checked against measurements. HSE06's value rests on elemental Pt, and a hybrid is poorly suited to a metal with partly filled d bands.", "r²SCAN+rVV10": {"program": "VASP, shifted towards our DFT code", "charge": 0, "energy_eV": 1.87}, "HSE06": {"program": "our DFT code", "charge": 0, "energy_eV": 1.56, "by_charge_with_fermi_level_at_valence_band_top_eV": {"+1": 1.34, "0": 1.56, "−1": 2.19}}, "rev-vdW-DF2": {"program": "VASP, shifted towards our DFT code", "charge": 0, "energy_eV": 1.41}, "agreement": {"on_the_sign": "they agree", "spread_eV": 0.46, "spread_as_percent_of_the_mean_size": 29}}, "explaining_quantities": {"about": "These are for the first supercell, and the charges that came out stable, except those whose energy is only an estimate. Each functional relaxes from the last one's structure, and stops once it's predicted to gain under 8 meV more (16 in r²SCAN, after its first step), so distances may be a few hundredths of an Å off its own minimum, or still the last one's. One k-point can split bonds that should be equal, by as much as 6% for a soft centre in a narrow gap, and so a splitting of that size doesn't show a real distortion. A guest's move off its site may be false too. Orbitals are Kohn–Sham ones at the supercell's one k-point, which misses the band edges, and count from that functional's own valence-band top with no correction for the cell's charge, so they aren't transition levels. The nearest atoms needn't all be bonded.", "host_band_edges_on_r²SCAN+rVV10's_structure_with_the_mean_potentials_aligned": {"r²SCAN+rVV10": {"valence_band_top_eV": 0.0, "conduction_band_bottom_eV": 0.74}, "HSE06": {"valence_band_top_eV": -0.17, "conduction_band_bottom_eV": 0.87}}, "host_static_permittivity_in_r²SCAN_principal_values": [13.6, 13.6, 13.6], "r²SCAN+rVV10": {"moments_and_shares": "within VASP's atomic spheres", "nearest_atoms_of_the_replaced_atom_Å": {"As": [2.62, 2.62, 2.62, 2.63]}, "by_charge": {"+2": {"nearest_atoms_Å": {"As": [2.42, 2.43, 2.43, 2.44]}, "guest_off_its_site_Å": 0.02, "largest_move_of_a_host_atom_Å": 0.24, "the_cell's_moment_μB": 1, "moment_on_the_guest_μB": 0.23, "highest_filled_orbital": {"eV": -0.24, "percent_on_the_guest": 26}, "lowest_empty_orbital": {"eV": 0.0, "percent_on_the_guest": 33}}, "+1": {"is_settled": false, "nearest_atoms_Å": {"As": [2.43, 2.44, 2.44, 2.45]}, "guest_off_its_site_Å": 0.09, "largest_move_of_a_host_atom_Å": 0.29, "the_cell's_moment_μB": 0, "highest_filled_orbital": {"eV": -0.1, "percent_on_the_guest": 31}, "lowest_empty_orbital": {"eV": 0.29, "percent_on_the_guest": 38}}, "0": {"nearest_atoms_Å": {"As": [2.43, 2.44, 2.48, 2.48]}, "guest_off_its_site_Å": 0.2, "largest_move_of_a_host_atom_Å": 0.29, "the_cell's_moment_μB": 1, "moment_on_the_guest_μB": 0.31, "highest_filled_orbital": {"eV": 0.07, "percent_on_the_guest": 35}, "lowest_empty_orbital": {"eV": 0.5, "percent_on_the_guest": 44}}, "-1": {"is_settled": false, "nearest_atoms_Å": {"As": [2.45, 2.45, 2.45, 2.46]}, "guest_off_its_site_Å": 0.0, "largest_move_of_a_host_atom_Å": 0.31, "the_cell's_moment_μB": 0, "highest_filled_orbital": {"eV": 0.33, "percent_on_the_guest": 44}, "lowest_empty_orbital": {"eV": 0.95, "percent_on_the_guest": 39}}}}, "HSE06": {"moments_and_shares": "Hirshfeld's and Voronoi's, in our DFT code", "nearest_atoms_of_the_replaced_atom_Å": {"As": [2.62, 2.62, 2.62, 2.63]}, "by_charge": {"+1": {"nearest_atoms_Å": {"As": [2.43, 2.44, 2.44, 2.45]}, "guest_off_its_site_Å": 0.09, "largest_move_of_a_host_atom_Å": 0.3, "the_cell's_moment_μB": 0, "highest_filled_orbital": {"eV": -0.22, "percent_on_the_guest": 16}, "lowest_empty_orbital": {"eV": 0.62, "percent_on_the_guest": 25}}, "0": {"no_atom_moved_in_this_functional": true, "nearest_atoms_Å": {"As": [2.43, 2.44, 2.48, 2.48]}, "guest_off_its_site_Å": 0.2, "largest_move_of_a_host_atom_Å": 0.29, "the_cell's_moment_μB": 1, "moment_on_the_guest_μB": 0.35, "highest_filled_orbital": {"eV": -0.01, "percent_on_the_guest": 20}, "lowest_empty_orbital": {"eV": 0.84, "percent_on_the_guest": 30}}, "-1": {"no_atom_moved_in_this_functional": true, "nearest_atoms_Å": {"As": [2.45, 2.45, 2.45, 2.46]}, "guest_off_its_site_Å": 0.0, "largest_move_of_a_host_atom_Å": 0.31, "the_cell's_moment_μB": 0, "highest_filled_orbital": {"eV": 0.21, "percent_on_the_guest": 25}, "lowest_empty_orbital": {"eV": 1.34, "percent_on_the_guest": 26}}}}, "DD-RSH-CAM": {"moments_and_shares": "Hirshfeld's and Voronoi's, in our DFT code", "nearest_atoms_of_the_replaced_atom_Å": {"As": [2.62, 2.62, 2.62, 2.63]}, "by_charge": {"+1": {"nearest_atoms_Å": {"As": [2.42, 2.43, 2.44, 2.44]}, "guest_off_its_site_Å": 0.1, "largest_move_of_a_host_atom_Å": 0.31, "the_cell's_moment_μB": 0, "highest_filled_orbital": {"eV": -0.24, "percent_on_the_guest": 14}, "lowest_empty_orbital": {"eV": 0.69, "percent_on_the_guest": 23}}, "0": {"nearest_atoms_Å": {"As": [2.42, 2.43, 2.47, 2.48]}, "guest_off_its_site_Å": 0.23, "largest_move_of_a_host_atom_Å": 0.31, "the_cell's_moment_μB": 1, "moment_on_the_guest_μB": 0.35, "highest_filled_orbital": {"eV": -0.04, "percent_on_the_guest": 17}, "lowest_empty_orbital": {"eV": 0.92, "percent_on_the_guest": 29}}, "-1": {"nearest_atoms_Å": {"As": [2.45, 2.45, 2.45, 2.45]}, "guest_off_its_site_Å": 0.01, "largest_move_of_a_host_atom_Å": 0.32, "the_cell's_moment_μB": 0, "highest_filled_orbital": {"eV": 0.16, "percent_on_the_guest": 22}, "lowest_empty_orbital": {"eV": 1.43, "percent_on_the_guest": 25}}}}}, "structure": {"host": {"relaxed_in": "r²SCAN+rVV10", "relaxed_by": "our DFT code", "cell": {"a": 5.973}, "sites": [["In", "3c", 0, 0.5, 0.5], ["Al", "1a", 0, 0, 0], ["As", "4e", 0.2392, 0.2392, 0.2392]], "starting_structure": "an ordered model of a disordered alloy, made by putting other elements into a structure from the Materials Project or the Crystallography Open Database and relaxing it with the learned potential PET-OMat"}, "defect_in_r²SCAN+rVV10": {"supercell_vectors_Å": [[-5.973, -5.973, 5.973], [-5.973, 5.973, 5.973], [-5.973, 0.0, -11.945]], "the_16_nearest_atoms_from_the_guest_by_charge_Å": {"+2": [["As", 1.22, 1.43, 1.53], ["As", 1.27, -1.39, -1.54], ["As", -1.28, 1.4, -1.52], ["As", -1.33, -1.37, 1.51], ["In", 2.87, -2.89, 0.04], ["In", -2.91, -2.89, -0.06], ["In", 2.91, 2.92, -0.01], ["In", -2.95, 2.91, 0.0], ["Al", 0.02, -2.94, 3.01], ["In", 2.96, -0.03, 3.02], ["Al", 0.06, 2.97, -3.01], ["Al", -0.08, -2.95, -3.03], ["Al", -0.11, 2.99, 3.02], ["In", 2.97, 0.04, -3.05], ["In", -3.01, -0.04, -3.03], ["In", -3.02, 0.04, 3.04]], "+1, not settled": [["As", 1.21, -1.34, -1.62], ["As", 1.14, 1.46, 1.59], ["As", -1.36, -1.29, 1.57], ["As", -1.29, 1.4, -1.54], ["In", 2.77, -2.8, 0.03], ["In", -2.91, -2.8, -0.04], ["In", 2.81, 2.9, 0.03], ["In", -2.95, 2.9, -0.02], ["Al", -0.05, -2.88, 3.03], ["In", 2.89, 0.03, 3.04], ["Al", -0.09, -2.92, -3.07], ["Al", 0.02, 2.99, -3.01], ["In", 2.93, 0.07, -3.09], ["In", -3.03, 0.01, -3.03], ["Al", -0.15, 3.02, 3.06], ["In", -3.07, 0.07, 3.07]], "0": [["As", 0.98, 1.56, 1.59], ["As", 1.02, -1.54, -1.59], ["As", -1.38, 1.44, -1.47], ["As", -1.41, -1.43, 1.45], ["In", 2.65, -2.93, 0.0], ["In", 2.68, 2.93, 0.04], ["In", 2.69, 0.02, 2.97], ["In", 2.69, -0.01, -2.99], ["In", -3.05, -2.92, -0.02], ["In", -3.07, 2.91, -0.02], ["Al", -0.12, 2.99, -2.99], ["Al", -0.22, -2.98, 3.01], ["In", -3.08, 0.0, -2.95], ["In", -3.08, -0.01, 2.96], ["Al", -0.2, -3.06, -3.09], ["Al", -0.27, 3.06, 3.08]], "-1, not settled": [["As", 1.12, 1.54, 1.54], ["As", -1.13, 1.54, -1.54], ["As", 1.16, -1.53, -1.53], ["As", -1.17, -1.53, 1.53], ["In", 2.82, -2.94, -0.01], ["In", 2.82, 0.04, 2.93], ["In", 2.83, 2.93, 0.07], ["In", -2.83, 0.04, -2.93], ["In", -2.83, -2.94, 0.01], ["In", -2.84, 2.93, -0.06], ["In", 2.82, -0.03, -2.95], ["In", -2.83, -0.04, 2.95], ["Al", 0.06, 3.06, -3.05], ["Al", -0.07, 3.05, 3.06], ["Al", 0.04, -3.06, -3.07], ["Al", -0.05, -3.06, 3.08]]}}}, "notes": {"on all the methods": ["Charges from +3 to −3 were calculated, in a supercell of 48 atoms whose images lie 10.3 Å apart. There, at one mean-value k-point, away from Γ, VASP relaxed 63 defect structures with PBEsol, and then, with r²SCAN+rVV10, the best at each charge that the defect held. A relaxation stops, often at its first step in the second functional, once it is predicted to gain under 4 meV more in the first or 8 meV in the second (16 after its first step), and that gain is counted. One that runs out of steps may have up to 50 meV left. The size correction (after Kumagai and Oba) uses a static permittivity of 13.6. Of the structures in PBEsol, 36 began from random distortions, at charges of +2, +1, 0, −1 and −2. Where PBEsol left other forms near the best there, the lowest few were relaxed in r²SCAN+rVV10 too. That stage found no clearly lower state that is counted.", "Only the nearest neighbours are listed, so longer bonds may be left out.", "Every value leaves out spin–orbit coupling, which in r²SCAN+rVV10 narrows the host's gap by 0.10 eV (14%). It is strong in the 5d shell of Pt, so any level or spin that involves that shell is less sure.", "The host was relaxed with its symmetry kept. On a coarser k-mesh that both codes took, VASP's gap with the supercell's PAW files differs from our DFT code's in HSE06 by −0.013 eV (−1.3%), and in DD-RSH-CAM by −0.074 eV (−6.4%). The conduction-band bottom is set by our DFT code's gap, so depths below it from VASP's cells would change by as much against VASP's own.", "DD-RSH-CAM's share of exact exchange comes from the electronic permittivity in r²SCAN, and wasn't made self-consistent. Fitted to the screening in the random-phase approximation on r²SCAN's bands, its inverse range is 1.17 Å⁻¹.", "The search can still miss a lower structure. In 91 settled defects of a random sample, twelve further random starting structures at each charge that they held lowered the least energy at some Fermi level by over 0.1 eV in 11, in r²SCAN's first supercell. The median of those falls was 0.4 eV (17% of the gap), and the largest 1.9 eV. Counting unstable charges too, 27 of 424 states fell by over 0.1 eV. This record's values include no such further random structures.", "To scale any error here, 0.1 eV is 9.6% of this crystal's gap in HSE06. The tests and other runs of ours that the methods' notes cite mostly used earlier builds of the programs."], "on r²SCAN+rVV10": ["Aligned by the mean electrostatic potential, HSE06's valence-band top lies 0.17 eV below r²SCAN+rVV10's, and its conduction-band bottom 0.13 eV above r²SCAN+rVV10's, whose gap is 0.74 eV with the supercell's settings. Unless it is said below, a deep level stays put while those edges move, so its depth changes by that edge's shift.", "With r²SCAN+rVV10, VASP also relaxed the states that are stable or nearly so in a larger supercell, of 96 atoms whose images lie 14.6 Å apart, and corrected them likewise. That changed their energies by −0.44 eV at +2, −0.28 eV at +1, −0.21 eV at 0 and −0.21 eV at −1. In that cell they and the perfect crystal were last relaxed with four k-points in place of one, which by itself changed their energies by up to 0.05 eV. The results include those changes, while the structures and the relaxation that follows a capture are the first cell's. Any other charge takes the change of the nearest one that was repeated. Counting from the valence-band top, the first cell alone gave (+1/0) at 0.22 eV; (0/−1) at 0.69 eV. A still larger cell might move (+2/+1) and the formation energy by up to as much again, either way.", "At a charge of +1, it has 4 As at 2.44 Å, where In had 4 As at 2.63 Å. At a charge of 0, with one unpaired electron and 48% of the atoms' spin on one Pt, it has 4 As at 2.43 to 2.48 Å, where In had 4 As at 2.63 Å. At a charge of +2, with one unpaired electron and 37% of the atoms' spin on one Pt, it has 4 As at 2.43 Å, where In had 4 As at 2.63 Å. At a charge of −1, it has 4 As at 2.45 Å, where In had 4 As at 2.63 Å.", "These energies put the crystal 8 meV per atom above its competing phases of other formulas, which is within the functional's error, so it is taken as level with them, which narrows the chemical potentials' range or fixes them.", "At a charge of −1 the defect can capture a hole from the valence-band top, which frees 0.70 eV. The atoms then move, by 4.1 amu^½ Å in mass-weighted distance, and give 0.19 eV to phonons. Of that relaxation, 0.03 eV is the correction for the cell's size, mostly for the ions' polarisation beyond it. The motion and its forces are only those within the cell. By the forces that set off that motion, the phonons' mean energy is 18 meV. Any error in HSE06's gap passes into these energies. This isn't the light of a transition within Pt's own d or f shells, which wasn't calculated. In our tests of an earlier version of this method in GaN, emission peaks were 0.15 to 0.9 eV too low, or 4 to 26% of its gap. In r²SCAN+rVV10 a larger supercell with four k-points makes the relaxation energy 32% lower. If the defect's level is nearly degenerate, those four can hide a real Jahn–Teller distortion, and that cell's value may itself be too low. Neither cell's value is known to be right. This capture's own is the first cell's, so it and the distance, Huang–Rhys factor, barrier and emission that go with it can't be trusted. The zero-phonon line doesn't depend on it.", "Where Pt has a partly filled d or f shell, its levels are less sure, since r²SCAN misplaces such a shell. The spin isn't settled, since in the first supercell, with two unpaired electrons the charge of +1 lies only about 0.02 eV higher than with none; and with two unpaired electrons the charge of −1 lies only about 0.12 eV higher than with none. That near the valence-band top, and at so high a charge, (+2/+1) may not lie in the gap at all, given the error of the correction for the cell's size.", "These numbers aren't settled, and are only for information. With the Fermi level at the valence-band top, the formation energy came out at 2.81 eV at a charge of +3.", "With the Fermi level at the valence-band top, the formation energy is 6.48 eV at a charge of −3. By these runs that charge is never stable, and in a larger cell the defect may not keep it.", "The level (+2/+1) lies inside r²SCAN's own valence band, and would leave the gap if it moved with that edge to HSE06's.", "The chemical potentials rest on energies at 0 K in r²SCAN+rVV10, by our DFT code, of the elements, the host and any competing phases, each relaxed within its symmetry and searched for lower magnetic states in small cells. Those phases were picked from lists of known and predicted crystals by earlier calculations and learned potentials' estimates, so one may have been missed. Unmeasured cells that seem to be only the host with a little of the guest weren't counted."], "on HSE06": ["Our DFT code then relaxed the perfect cell and ten of the defect's structures in HSE06, on the same lattice but without dispersion forces. The perfect cell's atoms hardly moved. The valence-band top and the gap of 1.04 eV are HSE06's by our DFT code for the crystal's own cell, whose atoms were relaxed likewise, but on a k-mesh and with its symmetry kept. That hardly changed the gap.", "At each structure's end our DFT code searched for a lower electronic state, with the net spin free. The atoms were held in that search, so it can miss a state that is lower only once they have moved. For the states that count it found none more than 0.03 eV lower.", "With r²SCAN+rVV10, VASP also relaxed the states that are stable or nearly so in a larger supercell, of 96 atoms whose images lie 14.6 Å apart, and corrected them likewise. That changed their energies by −0.44 eV at +2, −0.28 eV at +1, −0.21 eV at 0 and −0.21 eV at −1. In that cell they and the perfect crystal were last relaxed with four k-points in place of one, which by itself changed their energies by up to 0.05 eV. HSE06 wasn't run in that cell, and its energies at those charges are given the same changes. A still larger cell might move a level by up to as much again, either way. Any other charge takes the change of the nearest one that was repeated.", "As the Fermi level rises through the gap, the defect's charge goes from +1 to 0, then −1. (+1/0) lies 0.22 eV above the valence-band top and 0.82 eV below the conduction-band bottom. (0/−1) lies 0.63 eV above the valence-band top and 0.40 eV below the conduction-band bottom.", "Counting from the valence-band top, the study from r²SCAN+rVV10's energies, in the same gap, has (+2/+1) at 0.02 eV; (+1/0) at 0.28 eV; (0/−1) at 0.70 eV.", "At a charge of +1, it has 4 As at 2.44 Å, where In had 4 As at 2.63 Å. At a charge of 0, with one unpaired electron and 49% of the atoms' spin on one Pt and one As, it has 4 As at 2.43 to 2.48 Å, where In had 4 As at 2.63 Å. At a charge of −1, it has 4 As at 2.45 Å, where In had 4 As at 2.63 Å.", "The defect's own relaxation in HSE06 gained 0.01 eV at +3, 0.00 eV at +2, 0.00 eV at +1, 0.00 eV at 0, 0.00 eV at −1, 0.00 eV at −2 and 0.00 eV at −3.", "At a charge of −1 the defect can capture a hole from the valence-band top, which frees 0.63 eV. The atoms then move, by 4.1 amu^½ Å in mass-weighted distance, and give 0.21 eV to phonons. Of that relaxation, 0.03 eV is the correction for the cell's size, mostly for the ions' polarisation beyond it. The motion and its forces are only those within the cell. By the forces that set off that motion, the phonons' mean energy is 19 meV. Any error in HSE06's gap passes into these energies. This isn't the light of a transition within Pt's own d or f shells, which wasn't calculated. This hybrid's light, as it's calculated here, wasn't checked against measurement. In r²SCAN+rVV10 a larger supercell with four k-points makes the relaxation energy 32% lower. If the defect's level is nearly degenerate, those four can hide a real Jahn–Teller distortion, and that cell's value may itself be too low. Neither cell's value is known to be right. This capture's own is the first cell's, so it and the distance, Huang–Rhys factor, barrier and emission that go with it can't be trusted. The zero-phonon line doesn't depend on it.", "Where Pt has a partly filled d or f shell, its levels are less sure, since its starting structures and spins come from semilocal functionals, and a hybrid too can misplace such a shell."], "on DD-RSH-CAM": ["Our DFT code then relaxed the perfect cell and ten of the defect's structures in DD-RSH-CAM, on the same lattice but without dispersion forces. The perfect cell's atoms hardly moved. The valence-band top and the gap of 1.15 eV are DD-RSH-CAM's by our DFT code for the crystal's own cell, whose atoms were relaxed likewise, but on a k-mesh and with its symmetry kept. That hardly changed the gap. DD-RSH-CAM's share of exact exchange falls from 100% at short range to 9% at long range, which is the inverse of the crystal's electronic permittivity, and is half way between at 0.4 Å.", "At each structure's end our DFT code searched for a lower electronic state, with the net spin free. The atoms were held in that search, so it can miss a state that is lower only once they have moved. For the states that count it found none more than 0.03 eV lower.", "With r²SCAN+rVV10, VASP also relaxed the states that are stable or nearly so in a larger supercell, of 96 atoms whose images lie 14.6 Å apart, and corrected them likewise. That changed their energies by −0.44 eV at +2, −0.28 eV at +1, −0.21 eV at 0 and −0.21 eV at −1. In that cell they and the perfect crystal were last relaxed with four k-points in place of one, which by itself changed their energies by up to 0.05 eV. DD-RSH-CAM wasn't run in that cell, and its energies at those charges are given the same changes. A still larger cell might move a level by up to as much again, either way. Any other charge takes the change of the nearest one that was repeated.", "As the Fermi level rises through the gap, the defect's charge goes from +1 to 0, then −1. (+1/0) lies 0.24 eV above the valence-band top and 0.92 eV below the conduction-band bottom. (0/−1) lies 0.65 eV above the valence-band top and 0.50 eV below the conduction-band bottom.", "Counting from the valence-band top, the study from r²SCAN+rVV10's energies, in HSE06's gap of 1.0 eV, has (+2/+1) at 0.02 eV; (+1/0) at 0.28 eV; (0/−1) at 0.70 eV. That puts (+2/+1) 1.02 eV, (+1/0) 0.75 eV and (0/−1) 0.34 eV below HSE06's conduction-band bottom.", "At a charge of +1, it has 4 As at 2.43 Å, where In had 4 As at 2.63 Å. At a charge of 0, with one unpaired electron and 49% of the atoms' spin on one Pt and one As, it has 4 As at 2.42 to 2.48 Å, where In had 4 As at 2.63 Å. At a charge of −1, it has 4 As at 2.45 Å, where In had 4 As at 2.63 Å.", "The defect's own relaxation in DD-RSH-CAM gained 0.01 eV at +3, 0.01 eV at +2, 0.01 eV at +1, 0.01 eV at 0, 0.00 eV at −1, 0.00 eV at −2 and 0.00 eV at −3.", "At a charge of −1 the defect can capture a hole from the valence-band top, which frees 0.65 eV. The atoms then move, by 4.5 amu^½ Å in mass-weighted distance, and give 0.23 eV to phonons. Of that relaxation, 0.03 eV is the correction for the cell's size, mostly for the ions' polarisation beyond it. The motion and its forces are only those within the cell. By the forces that set off that motion, the phonons' mean energy is 19 meV. Any error in DD-RSH-CAM's gap passes into these energies. This isn't the light of a transition within Pt's own d or f shells, which wasn't calculated. This hybrid's light, as it's calculated here, wasn't checked against measurement. In r²SCAN+rVV10 a larger supercell with four k-points makes the relaxation energy 32% lower. If the defect's level is nearly degenerate, those four can hide a real Jahn–Teller distortion, and that cell's value may itself be too low. Neither cell's value is known to be right. This capture's own is the first cell's, so it and the distance, Huang–Rhys factor, barrier and emission that go with it can't be trusted. The zero-phonon line doesn't depend on it.", "Where Pt has a partly filled d or f shell, its levels are less sure, since its starting structures and spins come from semilocal functionals, and a hybrid too can misplace such a shell."]}, "run_times": ["HSE06 single point, with a search for lower states, in our DFT code, 2 runs (48 atoms): 197 to 1,373 s each on 8 vCPUs (AMD EPYC, Intel Xeon).", "HSE06 relaxation, with a search for lower states, in our DFT code, 11 runs (48 atoms): 168 to 1,806 s each on 8 vCPUs (AMD EPYC, Intel Xeon).", "HSE06 band edges of the host in our DFT code, 2 runs (8 atoms): 11 to 29 s each on 16 vCPUs (AMD EPYC, Intel Xeon).", "HSE06 relaxation of the host's own cell in our DFT code (8 atoms): 22 s on 8 vCPUs (Intel Xeon).", "DD-RSH-CAM single point, with a search for lower states, in our DFT code, 2 runs (48 atoms): 288 to 1,447 s each on 8 vCPUs (Intel Xeon).", "DD-RSH-CAM relaxation, with a search for lower states, in our DFT code, 12 runs (48 atoms): 293 to 1,490 s each on 8 vCPUs (AMD EPYC, Intel Xeon).", "DD-RSH-CAM band edges of the host in our DFT code, 2 runs (8 atoms): 16 to 19 s each on 16 vCPUs (AMD EPYC, Intel Xeon).", "DD-RSH-CAM relaxation of the host's own cell in our DFT code (8 atoms): 57 s on 8 vCPUs (Intel Xeon).", "HSE06 single point of a reference in our DFT code, 2 runs (1 atoms): 9 to 15 s each on 8 vCPUs (AMD EPYC).", "r²SCAN+rVV10 single point, with a search for lower states, in our DFT code, 5 runs (48 atoms): 79 to 292 s each on 8 vCPUs (AMD EPYC, Intel Xeon).", "r²SCAN+rVV10 single point of a reference in our DFT code, 2 runs (1 atoms): 4 s each on 8 vCPUs (AMD EPYC).", "G₀W₀ of the host in our DFT code (8 atoms): 11 s on 16 vCPUs (AMD EPYC).", "G₀W₀ of a doped supercell in our DFT code, 2 runs (48 atoms): 247 to 520 s each on 16 vCPUs (Intel Xeon)."]}